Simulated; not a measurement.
{"formula": "AgGaGe2Se6", "space_group": "Cc", "property": "refractive index and optical absorption", "method": {"name": "r²SCAN+rVV10 by independent particles, moved to HSE06's gap, without excitons, local fields, phonons or spin–orbit coupling", "program": "dft", "known_error": "In our tests on 54 crystals with direct gaps over 1.2 eV, it missed the refractive index measured below the gap by 3% on average, while Abbe numbers were about a quarter too high, and absorption near the edge was often only half the measured."}, "notes": ["The onsets share the error of HSE06's gap. In our tests on 80 compounds of Cu or Ag, HSE06 missed the measured gap by 0.35 eV on average, and was usually too narrow.", "Coordinates of k are in the reciprocal axes of the conventional cell.", "The remaining notes are on the crystal's structure and ground state.", "r²SCAN+rVV10 puts Cu's and Ag's filled d levels too high, so such a compound's gap is typically 0.6 to 1.1 eV too narrow, and can close."], "structure": {"cell": {"a": 7.082, "b": 12.44, "c": 12.41, "beta": 105.43}, "sites": [["Ag", "4a", 0, 0.2055, 0], ["Ga", "4a", 0.0618, 0.124, 0.5853], ["Ge", "4a", 0.2207, 0.0035, 0.8574], ["Ge", "4a", 0.4325, 0.2552, 0.8046], ["Se", "4a", 0.0198, 0.4276, 0.3353], ["Se", "4a", 0.2361, 0.0324, 0.0468], ["Se", "4a", 0.24, 0.2927, 0.6218], ["Se", "4a", 0.2572, 0.1819, 0.3164], ["Se", "4a", 0.2788, 0.3369, 0.932], ["Se", "4a", 0.4339, 0.4259, 0.2388]], "relaxed_in": "r²SCAN+rVV10", "starting_structure": "a calculated one from the Materials Project"}, "values": {"refractive_index_at_long_wavelengths": 2.61, "electronic_permittivity": 6.79, "refractive_index_at_589_nm": 2.88, "refractive_index_at_589_nm_by_polarisation": {"at 47° from a": 2.83, "at 31° from c": 2.9, "along b": 2.91}, "birefringence_at_long_wavelengths": 0.037, "birefringence_at_589_nm": 0.078, "abbe_number": null, "onset_of_direct_absorption_at_1_per_μm_eV": 2.22, "onset_above_band_gap_eV": 0.05, "onset_of_direct_absorption_at_10_per_μm_eV": 2.9, "direct_absorption_at_589_nm_per_μm": 0, "efficiency_of_an_ideal_solar_cell_0.5_μm_thick_by_direct_absorption_percent": 17.1}, "measured": ["Measured on AgGaGe2Se6 (Fdd2): size of the birefringence 0.114 (single crystal, at 1064.2 nm, na-nc, biaxial).", "Measured on AgGaGe2Se6 (Fdd2): size of the birefringence 0.114 (at 1064.2 nm, difference of principal indices).", "Measured on AgGaGe2Se6 (Fdd2): size of the birefringence 0.114 (at 1064.2 nm, n_a - n_c, biaxial)."], "ground_state": {"method": "r²SCAN+rVV10", "program": "dft", "energy_above_hull_meV_per_atom": 18, "magnetic_order": "none"}, "notes_on_the_results": {"notes": ["Every transition is moved up by 0.65 eV, which makes the least direct gap 2.19 eV, as in HSE06. The band gap in HSE06 is 2.16 eV, and without phonons nothing is absorbed between the two.", "The transition across r²SCAN+rVV10's least direct gap, at a point near k = (0.11, 0, 0.11), is weak: its Kane energy 2|p|²/m is 0.11 eV, as a mean over polarisations. The first transition at that point whose mean Kane energy is 1 eV or more lies 0.86 eV higher.", "The polarisations' onsets lie close together: their spread, from where one reaches 1 per μm to where all do, is 0.03 eV.", "Up to 9 eV, the mean ε₂, smoothed by 0.1 eV, has a peak of 9.7 at 6.1 eV.", "The mean index rises by 0.2404 from 656 to 486 nm, for an Abbe number of 7.8, which doesn't count, since the crystal absorbs at or near those wavelengths.", "Sunlight (AM1.5G) offers 11.2 mA/cm² above the band gap of 2.16 eV, of which a film 500 nm thick on a mirror, with no reflection at its front, absorbs 10.0. With only the radiative loss of a perfect absorber with that gap, a film's efficiency would be 17.1%."]}, "run_times": {"this_property": ["HSE06 single point with band energies (20 atoms, 45 k-points, bands at 8 k-points): 98 s on 32 vCPUs (AMD EPYC).", "r²SCAN+rVV10 single point with independent-particle optics (20 atoms, 40 k-points, 20-point k-mesh for the optics, 251 bands, k·p interpolation between the k-points): 53 s on 16 vCPUs (AMD EPYC).", "r²SCAN+rVV10 single point with independent-particle optics (20 atoms, 40 k-points, 1 k-point for the optics, 36 empty bands): 41 s on 16 vCPUs (AMD EPYC).", "Together these used 77 vCPU-minutes."]}}